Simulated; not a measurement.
{"formula": "Bi2AuPuO8", "space_group": "P-1", "property": "refractive index and optical absorption", "method": {"name": "r²SCAN by independent particles, moved to HSE06's gap, without excitons, local fields, phonons or spin–orbit coupling", "program": "dft", "known_error": "We have no test on magnets, and in our tests on 54 other crystals with direct gaps over 1.2 eV, it missed the refractive index measured below the gap by 3% on average."}, "notes": ["Spin–orbit coupling, which is left out, splits a partly filled f shell, and may change the gap and this spectrum markedly.", "The onsets share the error of HSE06's gap. We have no test on such magnets, and in our tests on four magnetic dioxides of actinides HSE06 missed the measured gap by 0.3 eV on average.", "Coordinates of k are in the reciprocal axes of the conventional cell.", "The remaining notes are on the crystal's structure and ground state.", "A partly filled 5f shell has several states in r²SCAN, and a calculation can end in one that is up to 0.1 eV per atom above the lowest, with another gap and another ranking of the magnetic orders.", "r²SCAN puts the filled 5f levels of plutonium too high and the empty ones too low, so the real gap may be much wider than r²SCAN's, as it was by 1.5 to 2 eV in our tests of three dioxides.", "With spin–orbit coupling a gap in r²SCAN is usually too narrow, so it needn't be nearer the real one than the gap without.", "r²SCAN can choose the wrong magnetic order, or give one to a crystal that really has none."], "caution": "The crystal's structure or ground state is in some doubt; see the notes after the results.", "structure": {"cell": {"a": 4.765, "b": 5.035, "c": 7.451, "alpha": 86.48, "beta": 90.67, "gamma": 84.88}, "sites": [["Bi", "2i", 0.425, 0.4758, 0.7657], ["Au", "1a", 0, 0, 0], ["Pu", "1b", 0, 0, 0.5], ["O", "2i", 0.1049, 0.2916, 0.3624], ["O", "2i", 0.1917, 0.1237, 0.7769], ["O", "2i", 0.277, 0.6762, 0.0211], ["O", "2i", 0.3368, 0.7935, 0.4442]], "relaxed_in": "r²SCAN", "starting_structure": "a calculated one from the Alexandria database"}, "values": {"refractive_index_at_long_wavelengths": 2.46, "electronic_permittivity": 6.06, "refractive_index_at_589_nm": 2.68, "refractive_index_at_589_nm_by_polarisation": {"at 49° from c": 2.31, "at 47° from c": 2.79, "at 44° from a": 2.89}, "birefringence_at_long_wavelengths": 0.471, "birefringence_at_589_nm": 0.578, "abbe_number": null, "onset_of_direct_absorption_at_1_per_μm_eV": 2.42, "onset_above_band_gap_eV": 0.4, "onset_of_direct_absorption_at_10_per_μm_eV": 2.74, "direct_absorption_at_589_nm_per_μm": 0, "efficiency_of_an_ideal_solar_cell_0.5_μm_thick_by_direct_absorption_percent": 12.1}, "ground_state": {"method": "r²SCAN", "program": "dft", "energy_above_hull_meV_per_atom": 35, "magnetic_order": "ferromagnetic", "kind_of_order_is_decided_in_this_method": false}, "notes_on_the_results": {"notes": ["Every transition is moved up by 1.03 eV, which makes the least direct gap 2.30 eV, as in HSE06. The band gap in HSE06 is 2.02 eV, and without a phonon or the flip of a spin nothing is absorbed between the two.", "The transition across r²SCAN's least direct gap, at a point near k = (0.36, 0.52, 0.33), is weak: its Kane energy 2|p|²/m is 0.06 eV, as a mean over polarisations. The first transition at that point whose mean Kane energy is 1 eV or more lies 2.92 eV higher.", "Some polarisation reaches 1 per μm at 2.32 eV, and at 2.64 eV all of them do, a spread of 0.32 eV. The first polarisation lies at 40° from c and the last at 47° from c, 87° apart.", "Up to 9 eV, the mean ε₂, smoothed by 0.1 eV, has peaks of 4.2 at 3.9 eV and 6.3 at 6.3 eV.", "The mean index rises by 0.3209 from 656 to 486 nm, for an Abbe number of 5.2, which doesn't count, since the crystal absorbs at or near those wavelengths.", "Sunlight (AM1.5G) offers 14.1 mA/cm² above the band gap of 2.02 eV, of which a film 500 nm thick on a mirror, with no reflection at its front, absorbs 7.7 by direct transitions. With only the radiative loss of a perfect absorber with that gap, a film's efficiency would be 12.1%.", "In a magnet one shift for all transitions is crude, and those within an ion's own shell, which colour many such crystals, are missing. With Bi and Pu, spin–orbit coupling could lower the edge by anything from almost nothing to about 1.2 eV, and no value from this spectrum is corrected for that. If p, d or f levels of Bi, Au and Pu form a band edge, spin–orbit coupling mixes them, which can brighten a weak or forbidden transition, though not one that parity forbids, and can shrink the spread between polarisations. r²SCAN misplaces the f levels of Pu, so the transitions from or to them are unreliable.", "The remaining notes are on the crystal's structure and ground state.", "The ground state's moments on plutonium are the spins alone, without the orbital moments that spin–orbit coupling brings. The real moments on plutonium, and their order, may be quite different, or they may vanish.", "The magnetic order is undecided, since the lowest states are too close to rank with confidence.", "The gap depends on the order: in r²SCAN and on the same k-points, another state, with opposed spins and no net moment, has a gap that is 0.08 eV wider."]}, "run_times": {"this_property": ["HSE06 single point with band energies, 2 runs (12 atoms, 40 k-points, bands at 7 k-points, spin-polarised): 1.9 to 4.8 min each on 16 vCPUs.", "PBEsol+U single point, 2 runs (12 atoms, 18 k-points, spin-polarised): 17 to 20 s each on 4 vCPUs (Intel Xeon).", "PBEsol+U search for the lowest filling of the orbitals (12 atoms, 18 k-points, spin-polarised, light settings): 17 s on 4 vCPUs (Intel Xeon).", "r²SCAN single point with independent-particle optics, 2 runs (12 atoms, 224 k-points, spin-polarised): 48 s (1 k-point for the optics, 29 empty bands) and 9.5 min (50 empty bands, k·p interpolation between the k-points) on 16 vCPUs.", "Together these used 4.6 vCPU-hours."]}}